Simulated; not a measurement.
{"formula": "Cs2MnPo2", "space_group": "Ibam", "property": "refractive index and optical absorption", "method": {"name": "r²SCAN+rVV10 by independent particles, moved to HSE06's gap, without excitons, local fields, phonons or spin–orbit coupling", "program": "dft", "known_error": "We have no test on magnets, and in our tests on 54 other crystals with direct gaps over 1.2 eV, it missed the refractive index measured below the gap by 3% on average."}, "notes": ["In a magnet one shift for all transitions is crude, and those within an ion's own shell, which colour many such crystals, are missing. If p, d or f levels of Po form a band edge, spin–orbit coupling mixes them, which can shrink the spread between polarisations.", "The onsets share the error of HSE06's gap. In our tests on 44 magnetic insulators of 3d metals, HSE06 missed the measured gap, mostly an edge of absorption, by 0.7 eV on average, and was usually too wide.", "The remaining notes are on the crystal's structure and ground state.", "Nearly all the compounds of Po from which the hull is built are copies of like elements' compounds, so a missing competing phase is likelier than usual.", "Without spin–orbit coupling, the gap in r²SCAN+rVV10 of a compound of Pb, Bi or Po can be far wider than the real one, as it is in PbTe and Bi₂Te₃.", "With spin–orbit coupling a gap in r²SCAN+rVV10 is usually too narrow, so it needn't be nearer the real one than the gap without.", "r²SCAN+rVV10 can choose the wrong magnetic order, or give one to a crystal that really has none."], "caution": "Some of these results are doubtful; see the notes after them.", "values": {"refractive_index_at_long_wavelengths": 2.26, "electronic_permittivity": 5.11, "refractive_index_at_589_nm": 2.49, "refractive_index_at_589_nm_by_polarisation": {"along a": 2.41, "along b": 2.44, "along c": 2.62}, "birefringence_at_long_wavelengths": 0.135, "birefringence_at_589_nm": 0.206, "abbe_number": null, "onset_of_direct_absorption_at_1_per_μm_eV": 2.6, "onset_above_band_gap_eV": 0.22, "onset_of_direct_absorption_at_10_per_μm_eV": 2.98, "direct_absorption_at_589_nm_per_μm": 0, "efficiency_of_an_ideal_solar_cell_0.5_μm_thick_by_direct_absorption_percent": 9.7}, "structure": {"cell": {"a": 8.06, "b": 15.543, "c": 7.279}, "sites": [["Cs", "8j", 0.1717, 0.3557, 0], ["Mn", "4a", 0, 0, 0.25], ["Po", "8j", 0.1848, 0.1025, 0]], "relaxed_in": "r²SCAN+rVV10", "starting_structure": "a guess, made by putting other elements into another crystal's structure, with its cell estimated from like compounds, by learned potentials and a fit to DFT's volumes"}, "ground_state": {"method": "r²SCAN+rVV10", "program": "dft", "energy_above_hull_meV_per_atom": 0, "magnetic_order": "antiferromagnetic"}, "notes_on_the_results": {"notes": ["Every transition is moved up by 0.42 eV, which makes the least direct gap 2.55 eV, as in HSE06. The band gap in HSE06 is 2.38 eV, and without phonons nothing is absorbed between the two.", "The transition across r²SCAN+rVV10's least direct gap, at Γ, is allowed: its Kane energy 2|p|²/m is 1.69 eV, as a mean over polarisations (5.1 along a, 0.00 along b and 0.00 along c). Another strong transition lies only 0.08 eV higher, and isn't counted.", "Some polarisation reaches 1 per μm at 2.56 eV, and at 2.67 eV all of them do, a spread of 0.11 eV. By axis, it is first reached at 2.56 eV along a, 2.60 eV along b and 2.67 eV along c.", "Up to 10 eV, the mean ε₂, smoothed by 0.1 eV, has peaks of 5.5 at 3.3 eV, 6.7 at 4.1 eV and 6.4 at 4.8 eV.", "The mean index rises by 0.3032 from 656 to 486 nm, for an Abbe number of 4.9, which doesn't count, since the crystal absorbs at or near those wavelengths.", "Sunlight (AM1.5G) offers 7.8 mA/cm² above the band gap of 2.38 eV, of which a film 500 nm thick on a mirror, with no reflection at its front, absorbs 5.1 by direct transitions. With only the radiative loss of a perfect absorber with that gap, a film's efficiency would be 9.7%.", "Spin–orbit coupling, which is left out, narrows the band gap by an estimated 0.46 eV, and may move the onsets by as much. The absorption at 589 nm could then be much stronger. A solar cell's efficiency could be far from this one."]}, "run_times": {"this_property": ["HSE06 single point with band energies (10 atoms, 16 k-points, bands at 4 k-points, spin-polarised): 73 s on 16 vCPUs (Intel Xeon).", "HSE06 single point (10 atoms, 16 k-points, spin-polarised): 89 s on 16 vCPUs (Intel Xeon).", "r²SCAN+rVV10 single point with independent-particle optics, 2 runs (10 atoms, 96 k-points, spin-polarised): 2.2 min (1 k-point for the optics, 34 empty bands) and 13 min (85 empty bands, k·p interpolation between the k-points) on 16 vCPUs (Intel Xeon).", "Together these used 4.7 vCPU-hours."]}}